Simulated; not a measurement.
{"subject": "a clean grain boundary", "material": "Os (hcp)", "boundary": "(31-42) twin boundary", "method": "Plane-wave PAW DFT in our DFT code, at 0 K, without vibrations or spin–orbit coupling. The cell is a periodic bicrystal of 78 atoms, with two equivalent boundaries about 13 Å apart. r²SCAN relaxed its atoms (to 0.01 eV/Å, from a shaken start in place of the program's test for saddles) and its third vector, with the other two held at r²SCAN's bulk lattice. The boundary's energy is the bicrystal's excess over the perfect crystal, on the same k-points in the plane. The work of separation is the energy to part one boundary into two faces in the same repeat, so it has no plastic work and no larger reconstruction. The faces are as the cut leaves them, and may keep part of the boundary. r²SCAN relaxed the faces on a coarser mesh, and their energy is on the bicrystal's. The values in PBEsol and RPBE are single points on r²SCAN's structures, scaled evenly to each method's own bulk volume. The bicrystal's mesh has 76 k-points, a Gaussian smearing of 0.15 eV is extrapolated to none, and the smooth cutoff's middle is 540 eV in r²SCAN, 450 eV in PBEsol and 450 eV in RPBE. The search for lower electronic states was on for these energies.", "search": "Potentials only proposed the structures. 782 trials, many with annealing, varied the grains' slide and the boundary's number of atoms, in repeats of up to 2 coincidence cells. Most ran on the learned potential NEP89, and the learned potential PET-MAD ranked the best. The first two searches, which were independent, ended on the same energy. r²SCAN relaxed 6 candidates, and this is the lowest that ended soundly, or the simplest within 0.003 J/m² plus 0.7% of it. The cut is the weakest that the potential found among 69 flat and wavy ones, with the two weakest compared in r²SCAN.", "lab_check": "This sort missed its lab check, of clean boundaries in metals. The median of three of our higher-energy boundaries stood for a polycrystal. The energies were measured hot, and ours are at 0 K. Works of separation are unchecked.", "our_tests": "These are of samples from all our crystals. Of 62 boundaries searched again, about three times as long and from other seeds, 4 fell by 3 to 5% in energy and no other by over 1%. In 30, grains 1.7 times as thick changed the energy by 1.3% on average (at most 6.5%), and the excess volume by 0.03 Å (10% of its mean). Relaxing 13 again, with no symmetry and the program's own tolerances and test for saddles, left 12 within 0.5%, while one grain of the other transformed. On six, VASP's r²SCAN was within 3% of our DFT code's in the work of separation, and in the energy within 4%, or 0.003 J/m² for a twin of 0.02.", "geometry": {"relation": "The upper grain is the lower one turned by 180° about the boundary's normal.", "disorientation_deg": 44, "lower_grain's_directions": {"x": "[1-10-1]"}, "r²SCAN_lattice_constants_A": [2.738, 2.738, 4.318], "in_series": ["twins by 180° about the boundary's normal"]}, "boundary_energy_J_m2": {"r²SCAN": 2.588, "PBEsol": 2.713, "RPBE": 2.385}, "work_of_separation_J_m2": {"r²SCAN": 5.67, "PBEsol": 5.94, "RPBE": 4.82}, "agreement": "The methods agree on the sign of the boundary's energy, and span 13% of r²SCAN's value. The methods agree on the sign of the work of separation, and span 20% of r²SCAN's value.", "r²SCAN_plain_faces": {"about": "r²SCAN relaxed the perfect crystal's slab, 14 Å thick or more and in its smallest repeat, at the flat cut on this plane that the potential found weakest. Where the grains' planes differ, it's the mean of their two slabs. The work to those faces is the work of that cleaving less the boundary's energy.", "work_of_cleaving_the_perfect_crystal_J_m2": 8.23, "work_of_separation_to_those_faces_J_m2": 5.64}, "r²SCAN_form": {"about": "A bond joins atoms within 3.28 Å. An atom is disturbed if its nearest shells, of twelve or more atoms, lie, as a root mean square, over a tenth of the shortest bond from their places in either grain. A hole's radius is the distance from its middle to the nearest nucleus. Counts are for one boundary.", "excess_volume_A3_per_A2": 0.34, "repeat_in_coincidence_cells": 1, "repeat's_area_A2": 44.6, "the_boundary's_plane_is": "no mirror or glide plane", "disturbed_atoms_per_nm2": 38.2, "net_bonds_missing_per_nm2": 15.7, "bonds_cut_in_separation_per_nm2": 49.4, "shortest_distances_A": {"bicrystal": {"Os–Os": 2.41}, "bulk": {"Os–Os": 2.68}}, "roomiest_hole's_radius_A": {"bicrystal": 2.22, "bulk": 1.91}}, "r²SCAN_sites": {"about": "The 12 most disturbed of the boundary's unlike sites, and then the bulk's.", "columns": ["element", "height_over_the_boundary_A", "in_each_repeat", "bonds", "shortest_bond_A", "mean_bond_A", "voronoi_volume_A3", "bader_charge_e"], "rows": [["Os", -0.3, 1, 11, 2.59, 2.74, 15.1, -0.06], ["Os", 0.1, 1, 10, 2.44, 2.68, 14.6, -0.02], ["Os", -0.96, 1, 10, 2.41, 2.64, 14.0, -0.03], ["Os", 0.95, 1, 11, 2.63, 2.74, 15.4, 0.01], ["Os", 1.22, 1, 11, 2.41, 2.75, 15.1, -0.01], ["Os", 0.47, 1, 12, 2.49, 2.81, 15.2, 0.0], ["Os", -0.8, 1, 11, 2.66, 2.8, 16.6, -0.01], ["Os", -1.24, 1, 12, 2.59, 2.81, 15.8, 0.03], ["Os", -1.65, 1, 11, 2.59, 2.68, 14.3, -0.02], ["Os", 1.6, 1, 11, 2.63, 2.71, 15.1, 0.02], ["Os", -2.06, 1, 12, 2.66, 2.79, 15.6, 0.01], ["Os", -2.16, 1, 11, 2.44, 2.66, 13.7, -0.01], ["Os", "bulk", null, 12, 2.68, 2.71, 14.0, 0.0]]}, "r²SCAN_other_forms": [{"repeat_in_coincidence_cells": 1, "boundary_energy_J_m2": 2.677, "excess_volume_A3_per_A2": 0.39}, {"repeat_in_coincidence_cells": 1, "boundary_energy_J_m2": 2.737, "excess_volume_A3_per_A2": 0.38}], "r²SCAN_structure": {"about": "The relaxed bicrystal, in Cartesian Å. One boundary lies at z = 12.60, and the other at about 0.", "cell": [[6.413, 0.0, 0.0], [-0.6, 6.948, 0.0], [0.0, 0.0, 25.21]], "atoms": ["Os 3.22 3.48 0.10", "Os 1.67 5.40 0.47", "Os 2.83 0.99 0.95", "Os 0.08 0.64 1.22", "Os 1.07 3.10 1.60", "Os 4.91 2.59 1.77", "Os 5.74 5.09 2.23", "Os 3.10 4.60 2.50", "Os 4.54 0.17 2.87", "Os 1.36 6.58 3.02", "Os 2.81 2.12 3.43", "Os 0.21 1.64 3.73", "Os 1.05 4.15 4.07", "Os 4.87 3.64 4.29", "Os 5.73 6.14 4.73", "Os 3.10 5.65 4.96", "Os 4.58 1.19 5.36", "Os 1.96 0.71 5.55", "Os 2.83 3.20 5.97", "Os 0.20 2.73 6.21", "Os 1.07 5.23 6.64", "Os 4.86 4.72 6.81", "Os 6.32 0.26 7.24", "Os 3.10 6.76 7.49", "Os 4.58 2.32 7.93", "Os 1.96 1.76 8.04", "Os 2.82 4.29 8.45", "Os 0.20 3.82 8.75", "Os 1.08 6.31 9.22", "Os 4.88 5.73 9.34", "Os -0.08 1.36 9.70", "Os 3.70 0.88 9.99", "Os 1.93 2.83 10.44", "Os 4.55 3.34 10.54", "Os 2.83 5.36 10.95", "Os 0.20 4.93 11.36", "Os 4.92 6.92 11.64", "Os 1.75 0.42 11.81", "Os 0.05 2.52 12.31", "Os 2.59 3.46 12.70", "Os 4.15 1.55 13.07", "Os 2.98 5.96 13.55", "Os 5.73 6.31 13.83", "Os 4.75 3.84 14.20", "Os 0.91 4.36 14.37", "Os 0.07 1.86 14.83", "Os 2.71 2.35 15.10", "Os 1.27 6.78 15.47", "Os 4.45 0.36 15.63", "Os 3.00 4.83 16.04", "Os 5.61 5.31 16.33", "Os 4.76 2.80 16.68", "Os 0.94 3.30 16.90", "Os 0.09 0.81 17.34", "Os 2.71 1.30 17.57", "Os 1.23 5.75 17.96", "Os 3.86 6.24 18.16", "Os 2.98 3.74 18.58", "Os 5.62 4.21 18.82", "Os 4.75 1.71 19.25", "Os 0.95 2.22 19.41", "Os -0.51 6.68 19.84", "Os 2.71 0.19 20.09", "Os 1.23 4.63 20.53", "Os 3.86 5.18 20.64", "Os 3.00 2.66 21.05", "Os 5.61 3.13 21.36", "Os 4.73 0.64 21.82", "Os 0.94 1.21 21.95", "Os 5.89 5.58 22.31", "Os 2.11 6.07 22.59", "Os 3.89 4.11 23.05", "Os 1.26 3.61 23.15", "Os 2.98 1.58 23.56", "Os 5.61 2.02 23.97", "Os 0.89 0.03 24.25", "Os 4.07 6.52 24.41", "Os 5.77 4.43 24.91"]}, "run_times": ["search for the boundary's low forms, on the learned potential NEP89 (in LAMMPS) and the learned potential PET-MAD, 2 runs: 269 to 352 s each on 16 vCPUs (AMD EPYC, Intel Xeon).", "r²SCAN relaxation of the bulk, in our DFT code (2 atoms): 34 s on 16 vCPUs (AMD EPYC).", "r²SCAN relaxation of one form of the boundary, with single points of it and of the perfect crystal, in our DFT code, 4 runs (76 to 78 atoms): 411 to 1,094 s each on 16 vCPUs (AMD EPYC, Intel Xeon).", "r²SCAN relaxation of one form of the boundary, with single points of it and of the perfect crystal, in our DFT code (156 atoms): 1,322 s on 32 vCPUs (Intel Xeon).", "r²SCAN relaxation of one form of the boundary, with single points of it and of the perfect crystal, in our DFT code (154 atoms): 53 s on one H100.", "r²SCAN single points of the bicrystal and the perfect crystal, in our DFT code, 3 runs (76 to 78 atoms): 59 to 79 s each on one H100.", "search for the weakest cut, on the learned potential PET-MAD (78 atoms): 82 s on 16 vCPUs (Intel Xeon).", "r²SCAN relaxation and single point of the cleaved cell, in our DFT code, 3 runs (46 to 78 atoms): 39 to 102 s each on one H100.", "PBEsol relaxation of the bulk, in our DFT code (2 atoms): 21 s on 16 vCPUs (AMD EPYC).", "PBEsol single points of the bicrystal and the perfect crystal, in our DFT code (78 atoms): 55 s on one H100.", "PBEsol single point of the cleaved cell, in our DFT code (78 atoms): 22 s on one H100.", "RPBE relaxation of the bulk, in our DFT code (2 atoms): 18 s on 16 vCPUs (AMD EPYC).", "RPBE single points of the bicrystal and the perfect crystal, in our DFT code (78 atoms): 38 s on one H100.", "RPBE single point of the cleaved cell, in our DFT code (78 atoms): 24 s on one H100.", "search for the perfect crystal's weakest flat cut, on the learned potential PET-MAD (46 atoms): 37 s on 8 vCPUs (AMD EPYC)."]}